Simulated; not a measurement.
{"formula": "CaO2", "space_group": "C2/c", "property": "large polarons", "method": {"name": "r²SCAN, by Fröhlich's model and Feynman's solution of it, from the band masses, the Born charges and the vibrations at Γ", "program": "dft", "known_error": "In our tests on six simple semiconductors and halides, the electrons' coupling lay within 20% of the value that follows from measurements in five (listed by Devreese, arXiv:cond-mat/0004497) and was half of it in CuCl (whose measured phonon we took from memory), and holes, edges of d or f bands and compounds of Pb, Bi or Po weren't tested."}, "notes": ["Masses are in electron masses, at the polar phonons' energy from each band edge, and α is the Fröhlich coupling. The model leaves out short-range forces, which can trap a carrier whatever its α.", "Here k is in the reciprocal vectors of the cell that is given.", "The remaining notes are on the crystal's structure and ground state.", "The gap in r²SCAN is typically 20 to 30% too narrow, by our tests."], "caution": "Some of these results are doubtful; see the notes after them.", "values": {"electron_frohlich_coupling": 4.45, "electron_polaron_binding_meV": 271, "electron_polaron_mass_m_e": null, "hole_frohlich_coupling": null, "hole_polaron_binding_meV": null, "hole_polaron_mass_m_e": null, "mean_longitudinal_polar_phonon_meV": 56}, "structure": {"cell": {"a": 7.085, "b": 3.557, "c": 6.691, "beta": 118.87}, "sites": [["Ca", "4e", 0, 0.1578, 0.25], ["O", "8f", 0.1662, 0.3433, 0.0197]], "relaxed_in": "r²SCAN", "starting_structure": "a calculated one from the Open Quantum Materials Database"}, "ground_state": {"method": "r²SCAN", "program": "dft", "energy_above_hull_meV_per_atom": 0, "magnetic_order": "none"}, "notes_on_the_results": {"notes": ["ε∞ is 3.20 and ε₀ is 8.96, and 1/ε∞ − 1/ε₀, as a mean over directions, is 0.201. The longitudinal polar modes that screen most lie at about 57 meV.", "Electrons, at a point near k = (0.68, 0.32, −0.3): the conductivity mass is 0.95, and α uses ⟨√m⟩² = 2.0. Summed over the polar modes, α is 4.45, and with a mean phonon of 57 meV the length √(ħ/2mω) is 5.8 Å. The polaron is bound by 271 meV, and its mass is 24. With the band's anisotropy, the coupling is taken to add to the polaron's mass as α = 7.68 would in a round band. By direction and band, the masses run from about 0.34 to 16 or more, so one mass stands for them only roughly. The polaron's mass counts as no value, since at so strong a coupling it rises steeply with any error in α, and the carrier may trap itself.", "Holes, at the zone-boundary point k = (0.5, 0.5, −0.5): the conductivity mass is 2.6, and α uses ⟨√m⟩² = 3.2. Summed over the polar modes, α is 5.67, and with a mean phonon of 57 meV the length √(ħ/2mω) is 4.5 Å. The polaron is bound by 358 meV, and its mass is 54. With the band's anisotropy, the coupling is taken to add to the polaron's mass as α = 7.44 would in a round band. By direction and band, the masses run from about 1.2 to 11 or more, so one mass stands for them only roughly. The polaron's binding and mass are unsure, since so strongly coupled a carrier may well trap itself and hop, which a large polaron's model doesn't describe. None of these numbers for the holes counts as a value, since in r²SCAN another valley at Γ, or a flat stretch of the band, lies within 0.05 eV of their edge, and the model leaves that out."]}, "run_times": {"this_property": ["r²SCAN DFPT Γ-point phonons, permittivity and Born charges with their ground state (6 atoms, 144 k-points, further k-points of its own for the field's response): 11 s on 16 vCPUs (AMD EPYC).", "r²SCAN single point with band energies, 7 runs (6 atoms, 144 k-points): from 5 s (bands at 1 k-point) to 10 s (bands at 393 k-points) on 4 vCPUs (AMD EPYC), summing to 46 s.", "Together these used 6.0 vCPU-minutes."]}}